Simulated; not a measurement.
{"property": "capture of carriers at a defect's level", "host": "wurtzite GaN", "formula": "GaN", "space_group": "P6_3mc", "defect": "S on a site of N next to a vacancy of Ga", "symbol": "S_N–v_Ga", "level": "(-1/-2)", "series": ["Capture at the levels of S_N–v_Ga in wurtzite GaN", "Capture at the (-1/-2) level of S_N in wurtzite GaN, alone and with a neighbouring defect", "Capture at the (-1/-2) level of v_Ga in wurtzite GaN, alone and with a neighbouring defect"], "method": "Every value is calculated by DFT, and not measured, in our plane-wave PAW DFT code. Each is under its method's name: the screened hybrid HSE06; DD-r²SCAN, which is r²SCAN with a share of 1/ε∞ = 0.184 of unscreened exact exchange; the middle-range hybrid HISS; or plain r²SCAN, whose gap is too narrow. The cell has 156 sites, on r²SCAN's lattice, with one mean-value k-point and smooth cutoffs centred on 480 eV (HSE06 and HISS) and 510 eV (DD-r²SCAN and r²SCAN). Each charge's start came from a search of many sites, shapes and spins in r²SCAN and HSE06, on an earlier build. HSE06 relaxed those starts. To find two states that a downhill path joins, one charge's structure is then given the other charge and relaxed. Each method relaxed both states at those spins, and followed each along the line through the minima, with closed shells kept unpolarised. Lower electronic states were searched for at both minima's structures, and not at the other points. The points take a looser SCF tolerance than the default, which moved a test's energy by under 0.2 meV. Where the carrier leaves its orbital on the defect, the difference of the two curves is extended as a straight line. Levels have Kumagai and Oba's correction (Phys. Rev. B 89, 195205), and count from that method's own band edges. The ions beyond the cell are added, as a second vibration that a point charge displaces, to the relaxation energies, Huang–Rhys factors, light, barriers and cross-sections. Cross-sections follow Alkauskas, Yan and Van de Walle (Phys. Rev. B 90, 075202), on each method's anharmonic curves. All take HSE06's electron–phonon coupling with the bands within 26 meV of the edge, uncorrected for the cell's charge, and a point charge's Sommerfeld factor at HSE06's harmonic mean mass. That analysis is by our own code. There is no spin–orbit coupling, dispersion term, vibrational entropy or narrowing of the gap by vibrations.", "lab_check": {"result": "This kind missed most of the marks that were set before it was compared with measurements. Only its levels passed. The figures are HSE06's, mostly for Si, Ge and GaN, and no gate oxide or silicon nitride was checked.", "levels": "Passed in HSE06 and DD-r²SCAN, and missed in the other two. 55 of 57 were found, and missed by 0.13 eV on average (10% of the gap), and by up to 0.67. DD-r²SCAN's missed by 0.13, HISS's by 0.18 and r²SCAN's by 0.28. Differences within a host missed by 0.14 eV, which is 90% of their mean size, though those over 0.2 eV had the right sign in 93% of pairs. The only three in oxides (Ga₂O₃ and ZnO) were all about 0.4 eV too shallow (34 to 71% of their depth). HSE06's gaps of GaN and AlN are 8% too narrow, and the other hybrids' 5 to 16% too wide. Oxides' gaps may be further off.", "relaxation_energies": "Missed. 20 were too large by 0.17 eV on average (53% of the measured mean), as an offset and not a factor, and the other hybrids' were larger still. In GaN about 0.07 eV of that comes from how the measured ones are defined. Changes within a host were good to 28%, and those over 0.1 eV had the right sign in 96% of pairs. Ten phonon energies were 37% too low, largely as they leave out the ions beyond the cell.", "light": "Missed. All 16 energies were too low, by 0.45 eV on average (17%; DD-r²SCAN's missed by 12% and HISS's by 11%) and by up to 1.3 in ZnO, though changes over 0.2 eV within a host all had the right sign. Ten widths in GaN were within 11% on average, but their order was unreliable.", "cross_sections": "Missed badly. 30 of 44 got a value. The 16 that release under three times their relaxation energy were off by a median factor of 10, and by up to 10⁵. The other 14 were off by a median factor of about 6,000, and by up to 10¹⁰ or more, nearly all too low, as were all 7 at attractive centres.", "barriers": "Missed. The cross-sections' own had a value for only 11, which missed by 0.02 eV on average, or as much as their size. Of the 16 classical barriers on the curves, 8 were under 0.1 eV, and the rest were 0.12 to 2.3 eV. So a high barrier or a small cross-section here doesn't show that the real capture is slow."}, "known_error": "A random sample, of 69 levels of 25 defects, was repeated in HSE06 in a cell about twice as large, at one k-point. In gaps over 2 eV the levels moved by 0.3% of the gap on average, the relaxation energies by 1.5% of their mean and the barriers by 5% of theirs. In narrower gaps those were 1.3%, 7% and 27%, the last mostly in a few cases. Cross-sections typically moved under twofold, but at worst by over 10⁵ (in Ge). By the later, fuller set of those repeats, about one in nine distances between the minima, and one in seven Huang–Rhys factors, moved by 10% or more. Searching 26 crossings in all coordinates changed their barriers by about 20% of their mean, and lowered 5 by over 0.1 eV. In a small cell, VASP's HSE06 repeated 172 sums of the two relaxation energies to 0.3% of their mean in the wider gaps, and to 0.5% in the narrower. In one more it ended in another electronic state, and was 55% higher. A barrier that rests on an extended curve is rough. Searching 61 defects again, with three times the random moves, found a lower state at 7 of their 183 stable charges (4%).", "definitions": "Q is the mass-weighted distance along the straight line from the higher charge's minimum (x = 0) to the lower's (x = 1). A charge's relaxation energy is its energy at the other's structure above its own minimum. Its phonon energy is from the cell's curvature along Q about that minimum, and its Huang–Rhys factor counts the phonons in its relaxation. A barrier on the curves is the least classical energy at which the two states meet, with the carrier at its band's edge. Tunnelling or a crossing off the line can make a real activation energy far lower, and a repulsive centre's field adds to it. Marcus's is (released − λ)²/4λ, for the mean relaxation energy λ, where the two are within twofold. A capture is inverted if it releases more than the final charge's relaxation energy. Light's energies are vertical ones, between the level and that band's edge. They're given where they lie in the gap and both charges keep the carrier on the defect, and don't show that it glows. A width is at half height, for a Gaussian. It takes one vibration along the line for all those in the cell, and so is narrower than they would give wherever soft and stiff ones both take part. A cross-section is for direct capture by many phonons alone, into one final structure, and is the coefficient over √(3kT/m), with the density-of-states mass. It leaves out capture through excited or hydrogen-like states, other vibrations, Auger capture and light, so a real one can be far larger. The carrier is taken to be in its band, though many oxides trap holes by themselves. A host's atom between the sites, with an empty site beside it, has sometimes just swung aside by about 1 Å, with its bonds whole. A small v is a vacancy.", "band_gap_eV": {"HSE06": 3.21, "DD-r²SCAN": 3.69, "HISS": 4.06, "r²SCAN": 2.36}, "level_above_valence_band_eV": {"HSE06": 1.88, "DD-r²SCAN": 2.19, "HISS": 2.34, "r²SCAN": 1.39}, "distance_between_the_minima_u½Å": {"HSE06": 1.64, "DD-r²SCAN": 1.65, "HISS": 1.68, "r²SCAN": 1.49}, "longest_move_of_an_atom_Å": {"HSE06": 0.11, "DD-r²SCAN": 0.11, "HISS": 0.11, "r²SCAN": 0.09}, "part_of_each_relaxation_energy_from_ions_beyond_the_cell_eV": 0.14, "states": [{"charge": -1, "net_spin_μB": 1, "structure_in_HSE06": "One S lies 0.40 Å from a 4-fold site of N, with 3 Ga at 2.24 to 2.27 Å. A 4-fold site of Ga is empty, 1.55 Å from the S.", "relaxation_energy_eV": {"HSE06": 0.58, "DD-r²SCAN": 0.62, "HISS": 0.69, "r²SCAN": 0.34}, "phonon_energy_meV": {"HSE06": 37, "DD-r²SCAN": 38, "HISS": 39, "r²SCAN": 34}, "Huang_Rhys_factor": {"HSE06": 13.0, "DD-r²SCAN": 14.0, "HISS": 15.0, "r²SCAN": 7.3}}, {"charge": -2, "net_spin_μB": 0, "structure_in_HSE06": "One S lies 0.39 Å from a 4-fold site of N, with 3 Ga at 2.24 to 2.25 Å. A 4-fold site of Ga is empty, 1.56 Å from the S.", "relaxation_energy_eV": {"HSE06": 0.64, "DD-r²SCAN": 0.66, "HISS": 0.72, "r²SCAN": 0.54}, "phonon_energy_meV": {"HSE06": 40, "DD-r²SCAN": 41, "HISS": 43, "r²SCAN": 40}, "Huang_Rhys_factor": {"HSE06": 14.0, "DD-r²SCAN": 14.0, "HISS": 15.0, "r²SCAN": 12.0}}], "electron_capture": {"reaction": "S_N–v_Ga(-1) + e⁻ → S_N–v_Ga(-2)", "centre": "repulsive", "energy_released_eV": {"HSE06": 1.33, "DD-r²SCAN": 1.5, "HISS": 1.72, "r²SCAN": 0.98}, "barrier_on_the_curves_eV": {"r²SCAN": 0.07}, "Marcus's_barrier_eV": {"HSE06": 0.21, "DD-r²SCAN": 0.29, "HISS": 0.37, "r²SCAN": 0.16}, "emitted_light_eV": {"HSE06": 0.69, "DD-r²SCAN": 0.84, "HISS": 1.0, "r²SCAN": 0.44}, "its_width_at_0_K_eV": {"HSE06": 0.42, "DD-r²SCAN": 0.43, "HISS": 0.45}, "absorbed_light_that_frees_the_carrier_eV": {"HSE06": 1.91, "DD-r²SCAN": 2.12, "HISS": 2.41, "r²SCAN": 1.31}, "direct_multiphonon_cross_section_at_300_K_cm²": {"HSE06": 1.2e-20, "DD-r²SCAN": 2.7e-21, "HISS": 5.1e-22, "r²SCAN": 7.1e-20}, "its_range_among_the_hybrids_in_decades": 1.4, "in_HSE06": {"coupling_eV_per_u½Å": 0.0068, "coupling_taken_at": "S_N–v_Ga(-1)", "Sommerfeld_factor_at_300_K": 0.034, "coefficient_at_300_K_cm³_per_s": 3e-13, "cross_section_cm²": {"150 K": 1.6e-21, "450 K": 4.3e-20}, "its_activation_energy_near_300_K_eV": 0.08}}, "hole_capture": {"reaction": "S_N–v_Ga(-2) + h⁺ → S_N–v_Ga(-1)", "centre": "attractive", "energy_released_eV": {"HSE06": 1.88, "DD-r²SCAN": 2.19, "HISS": 2.34, "r²SCAN": 1.39}, "barrier_rests_on_an_extended_curve_in": "HSE06, DD-r²SCAN, HISS and r²SCAN", "Marcus's_barrier_eV": {"HSE06": 0.67, "DD-r²SCAN": 0.93, "HISS": 0.95, "r²SCAN": 0.51}, "emitted_light_eV": {"HSE06": 1.31, "DD-r²SCAN": 1.57, "HISS": 1.65, "r²SCAN": 1.05}, "its_width_at_0_K_eV": {"HSE06": 0.37, "DD-r²SCAN": 0.4, "HISS": 0.44, "r²SCAN": 0.29}, "absorbed_light_that_frees_the_carrier_eV": {"HSE06": 2.52, "DD-r²SCAN": 2.85, "HISS": 3.06, "r²SCAN": 1.93}, "doubts_on_the_cross_section": "In HSE06 the capture releases over three times its relaxation energy, where one vibration gives far too little, and other routes usually take over. An attractive centre often captures much faster through its hydrogen-like states.", "direct_multiphonon_cross_section_at_300_K_cm²": {"HSE06": 6.4e-20, "DD-r²SCAN": 1.9e-21, "HISS": 1.2e-21, "r²SCAN": 1.7e-19}, "its_range_among_the_hybrids_in_decades": 1.7, "in_HSE06": {"coupling_eV_per_u½Å": 0.046, "coupling_taken_at": "S_N–v_Ga(-1)", "Sommerfeld_factor_at_300_K": 23.0, "coefficient_at_300_K_cm³_per_s": 6.5e-13, "cross_section_cm²": {"150 K": 2.9e-20, "450 K": 2.7e-19}, "its_activation_energy_near_300_K_eV": 0.07}}, "agreement_between_methods": {"the_level_lies": {"in the gap's upper half": "HSE06, DD-r²SCAN, HISS and r²SCAN"}, "the_lower_barrier_on_the_curves_is": {"the electron's": "HSE06, DD-r²SCAN, HISS and r²SCAN"}, "the_electron's_capture_is": {"inverted": "HSE06, DD-r²SCAN, HISS and r²SCAN"}, "the_hole's_capture_is": {"inverted": "HSE06, DD-r²SCAN, HISS and r²SCAN"}, "range_of_λ_among_the_hybrids_as_percent_of_its_mean": 14}, "atoms_in_HSE06": {"orbital_that_takes_the_carrier": "By Löwdin's projections at x = 0.5 and one k-point, which can make like atoms differ, it has 72% on N3 (mostly p), and 4% on the half of the atoms that is furthest from the defect.", "bonds_and_near_distances_that_change_most_Å_from_-1_to_-2": ["Ga6–N3 1.936 → 1.851", "N3–Ga4 1.926 → 1.844", "Ga5–N3 1.925 → 1.845", "N2–N1 3.515 → 3.570", "N4–Ga6 1.923 → 1.967", "Ga5–N5 1.936 → 1.972", "N6–Ga4 1.962 → 1.996", "N2–S1 3.057 → 3.086", "N3–S1 3.084 → 3.063"], "shortest_distances_between_a_vacancy's_neighbours_Å": ["N–S 3.04 → 3.06 (3.18 in the perfect crystal)", "N–S 3.06 → 3.09 (3.18 in the perfect crystal)", "N–S 3.08 → 3.06 (3.18 in the perfect crystal)", "N–N 3.52 → 3.57 (3.18 in the perfect crystal)", "N–N 3.57 → 3.55 (3.18 in the perfect crystal)", "N–N 3.58 → 3.57 (3.18 in the perfect crystal)"], "columns": "atom | place at x = 0, in Å from the defect's middle | move to x = 1, in Å | moments at x = 0 and 1, in μB | Bader charges likewise", "nearest_atoms": ["S1 | 0.62 -0.38 -0.27 | 0.03 0.02 0.01 | 0.03 0.00 | -0.96 -0.95", "N1 | -0.62 2.39 -0.45 | 0.01 0.03 -0.01 | 0.01 0.00 | -1.66 -1.66", "N2 | -0.62 0.36 2.43 | 0.01 0.01 0.04 | 0.01 0.00 | -1.67 -1.67", "N3 | -2.44 -0.68 -0.48 | 0.05 0.03 0.03 | 0.75 0.00 | -1.21 -1.66", "Ga1 | 0.96 -2.51 0.33 | -0.01 0.01 -0.01 | 0.00 0.00 | 1.60 1.60", "Ga2 | 0.94 -0.53 -2.49 | -0.01 0.01 0.01 | 0.00 0.00 | 1.61 1.60", "Ga3 | 2.64 0.46 0.33 | 0.01 -0.01 0.00 | 0.01 0.00 | 1.61 1.60", "N4 | -0.65 0.41 -3.04 | -0.01 -0.01 0.01 | 0.01 0.00 | -1.68 -1.68", "Ga4 | -3.82 0.42 0.29 | 0.06 -0.06 -0.04 | 0.03 0.00 | 1.70 1.69", "Ga5 | -2.20 -2.43 0.29 | -0.02 0.08 -0.04 | 0.02 0.00 | 1.70 1.69", "Ga6 | -2.20 -0.53 -2.40 | -0.02 -0.01 0.10 | 0.03 0.00 | 1.70 1.69", "N5 | -0.64 -3.35 -0.38 | -0.01 0.01 0.00 | 0.00 0.00 | -1.69 -1.69", "N6 | -5.40 -0.54 -0.37 | -0.04 0.00 0.00 | 0.03 0.00 | -1.68 -1.69"]}, "curves_in_HSE06": {"columns": "x | Q in u½Å | the cell's energy in eV above its own minimum, of S_N–v_Ga(-1) | of S_N–v_Ga(-2). Brackets mark a point that the curve leaves out, as one charge's electrons are changing their state there or before it, and a dash one that wasn't obtained.", "points": ["-2.54 | -4.17 | 2.584 | 5.300", "-1.83 | -3.01 | 1.388 | 3.558", "-1.18 | -1.94 | 0.591 | 2.197", "-0.56 | -0.92 | 0.137 | 1.170", "0.00 | 0.00 | 0.000 | 0.496", "0.25 | 0.41 | 0.028 | 0.283", "0.50 | 0.82 | 0.111 | 0.128", "0.75 | 1.23 | 0.249 | 0.032", "1.00 | 1.64 | 0.435 | 0.000", "1.52 | 2.50 | (0.637) | 0.147", "2.05 | 3.36 | – | 0.611", "2.57 | 4.22 | – | 1.411", "3.11 | 5.10 | – | 2.611"]}, "host_crystal": {"primitive_cell_Å": ["3.1839 0.0000 0.0000", "-1.5920 2.7574 0.0000", "0.0000 0.0000 5.1846"], "supercell_matrix": [[3, -1, 1], [-2, -3, 2], [1, -2, -2]], "nearest_image_Å": 12.6, "means_over_directions_in_r²SCAN": {"optical_permittivity": 5.43, "static_permittivity": 9.95, "mean_longitudinal_optical_phonon_meV": 91}, "masses_of_one_band_and_valley_in_HSE06": {"electron": {"density_of_states": 0.2, "harmonic_mean": 0.2}, "hole": {"density_of_states": 1.4, "harmonic_mean": 0.51}}}, "run_times": ["HSE06 relaxation and search for lower electronic states in our DFT code, 3 runs (155 atoms): 20 to 24 s each on one H100.", "HSE06 in our DFT code: both charges' relaxations, the points of both curves, and the searches for lower electronic states (155 atoms): 170 s on one H100.", "HSE06 relaxation of the perfect supercell, and band edges in the primitive cell, in our DFT code (156 atoms): 19 s on one H200.", "HSE06 electron–phonon couplings with the band edges in our DFT code (155 atoms): 124 s on one H100.", "DD-r²SCAN in our DFT code: both charges' relaxations, the points of both curves, and the searches for lower electronic states (155 atoms): 223 s on one H100.", "DD-r²SCAN relaxation of the perfect supercell, and band edges in the primitive cell, in our DFT code (156 atoms): 17 s on one H200.", "HISS in our DFT code: both charges' relaxations, the points of both curves, and the searches for lower electronic states (155 atoms): 215 s on one H100.", "HISS relaxation of the perfect supercell, and band edges in the primitive cell, in our DFT code (156 atoms): 28 s on one H200.", "r²SCAN in our DFT code: both charges' relaxations, the points of both curves, and the searches for lower electronic states (155 atoms): 904 s on 32 vCPUs (AMD EPYC 9755).", "r²SCAN relaxation of the perfect supercell, and band edges in the primitive cell, in our DFT code (156 atoms): 12 s on one H200."]}